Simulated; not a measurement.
{"formula": "La3Ru2Pd2Ge4", "space_group": "Immm", "property": "Bader charges", "method": {"name": "r²SCAN, with Bader's analysis of the density", "program": "our DFT code", "known_error": "In our tests on over 100 crystals, our DFT code's and VASP's mean charges of an element differed by 0.01 e in the median, and by about 0.3 e at most, in perchlorates, where our DFT code's match a calculation with all the electrons."}, "notes": ["Sites are numbered by element in the order of the structure's list, and are given only where an element's atoms differ by 0.05 e or more.", "A Bader charge is not an oxidation state: in a salt it's usually smaller, and in an alloy it also counts how the atoms share the space.", "Our own script averages the atoms' charges, and gives any maximum of the density on a bond between two like atoms of a non-metal or metalloid to those atoms.", "Electrons between the atoms, as in an electride, count as an atom's unless the density has a maximum there."], "structure": {"cell": {"a": 4.284, "b": 4.37, "c": 24.738}, "sites": [["La", "2a", 0, 0, 0], ["La", "4j", 0.5, 0, 0.3476], ["Ru", "4i", 0, 0, 0.2499], ["Pd", "4j", 0.5, 0, 0.0997], ["Ge", "4i", 0, 0, 0.4497], ["Ge", "4j", 0.5, 0, 0.2025]], "relaxed_in": "r²SCAN", "starting_structure": "a calculated one from the Open Quantum Materials Database"}, "values": {"mean_charges_e": {"La": 1.6, "Ru": -0.63, "Pd": -0.93, "Ge": -0.42}, "charges_of_unlike_sites_e": {"Ge1": -0.69, "Ge2": -0.15}, "mean_basin_volumes_Å3": {"La": 22.0, "Ru": 18.8, "Pd": 24.2, "Ge": 19.9}}, "ground_state": {"method": "r²SCAN", "program": "our DFT code", "energy_above_hull_meV_per_atom": 0, "magnetic_order": "none"}, "run_times": {"this_property": ["Our DFT code, r²SCAN single point with Bader charges (11 atoms, 400 k-points): 67 s on 4 vCPUs (AMD EPYC)."]}}